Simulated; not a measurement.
{"formula": "GaPuF6", "space_group": "Fm-3m", "property": "magnetic ground state among collinear orders", "method": {"name": "r²SCAN+U (U = 1 eV on Pu)", "program": "dft", "known_error": "Our tests don't give its error for the magnetic order of a compound of Np or Pu, and it can choose the wrong order, or give one to a crystal that really has none."}, "notes": ["The moments are spins alone, and a site's is that within a sphere whose radius is about 0.4 of its atom's shortest bond.", "The values with spin–orbit coupling rest on a further run, with no atom moved and the spins started along c. All the others leave it out. A small change in an actinide's spin doesn't show that the coupling matters little.", "The moments on plutonium are the spins alone, without the orbital moment, which opposes the spin and is usually as large or larger. The real moments on plutonium, and their order, may be quite different, or they may vanish. With five 5f electrons plutonium's real moment is about 1 μB at most, and with six it is zero, so a larger spin here doesn't mean a larger real moment.", "With spin–orbit coupling a gap in r²SCAN+U is usually too narrow, so it needn't be nearer the real one than the gap without."], "caution": "Some of these results are doubtful; see the notes after them.", "structure": {"cell": {"a": 8.364}, "sites": [["Ga", "4a", 0, 0, 0], ["Pu", "4b", 0.5, 0.5, 0.5], ["F", "24e", 0.2258, 0, 0]], "relaxed_in": "r²SCAN+U (U = 1 eV on Pu)", "starting_structure": "a calculated one from the Alexandria database"}, "values": {"magnetic_order": "ferromagnetic", "kind_of_order_is_decided_in_this_method": false, "net_moment_μB_per_formula_unit": 5.0, "magnetisation_T": 0.4, "site_moments_μB": {"Pu": 4.4}, "with_spin_orbit": {"sizes_of_spin_moments_μB": {"Pu": 4.24}, "net_spin_moment_μB_per_formula_unit": 4.85}, "without_it_on_the_same_k_points": {"sizes_of_spin_moments_μB": {"Pu": 4.4}, "net_spin_moment_μB_per_formula_unit": 5.0}, "list_of_orders": [{"order": "parallel spins", "energy_meV_per_magnetic_atom": 0}, {"order": "spins opposed in half of the Pu–Pu pairs at 5.90 Å and half at 5.92 Å", "energy_meV_per_magnetic_atom": 0.4}, {"order": "spins opposed in all of the Pu–Pu pairs at 5.90 Å and half at 5.92 Å", "energy_meV_per_magnetic_atom": 0.4}, {"order": "spins opposed in none of the Pu–Pu pairs at 5.90 Å and all at 5.92 Å", "energy_meV_per_magnetic_atom": 0.4}]}, "ground_state": {"method": "r²SCAN+U", "program": "dft", "energy_above_hull_meV_per_atom": 89}, "notes_on_the_results": {"notes": ["By their coarse meshes of k-points, the list's energies can be several meV off.", "The lowest orders that were compared lie within 1 meV per magnetic atom of each other, so in this method the crystal would order only below about 10 K, if at all, unless other pairs of spins couple more strongly.", "The magnetic order is undecided, since the lowest states are too close to rank with confidence. One of them has opposed spins and no net moment, and the values are for another.", "This is the lowest state found from four collinear starts. The list's distances and energies, per Pu, are from rougher runs with fewer k-points, on the structure relaxed from parallel spins. With the full k-points, and relaxed only where that promised a gain, the best other state lies 0.4 meV per Pu higher. The gap depends on the order: in r²SCAN+U and on the same k-points, another state, with opposed spins and no net moment, has a gap that is 0.05 eV wider.", "An order of the f orbitals strains the crystal by up to 0.4% and shifts atoms by up to 0.01 Å, which is averaged out in the structure that is given. Before that averaging, Pu has 6 F (4 at 2.28 and 2 at 2.32 Å).", "The electrons with a U may settle in several states, and this is the lowest that a search found in this cell. The orbitals with a U have less symmetry than the starting structure, and the atoms were free to follow. A run that starts from free atoms' orbitals, with high parallel spins, ends instead in a metal. That lies 109 meV per atom above the lowest state that a search of the orbitals finds, with both on a starting guess that a learned potential had relaxed and DFT hadn't."]}}